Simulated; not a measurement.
{"formula": "CdBe2Se3", "space_group": "Fdd2", "property": "point defect", "of": {"defect": "interstitial Be"}, "method": {"name": "HSE06 supercell at one k-point, with the atoms held where r²SCAN left them after a search in PBEsol, and corrected for its size", "program": "VASP 6.6.1, with our DFT code for the band gap and the permittivities, and pydefect 0.10.1 for the correction"}, "notes": ["Charges from +2 to −4 were calculated, in a supercell of 72 atoms whose images lie 10.8 Å apart. There, at one mean-value k-point, away from Γ, VASP relaxed 15 defect structures with PBEsol, and then, with r²SCAN, the best at each charge that the defect held. A relaxation stops, often at its first step in the second functional, once it is predicted to gain under 4 meV more in the first or 8 meV in the second, and that gain is counted. One that runs out of steps may have up to 50 meV left. The size correction (after Kumagai and Oba) uses a static permittivity of 8.8 to 9.3 by axis.", "Each charge's spin was chosen at a k-point that splits degenerate levels, and in PBEsol unless another came close there, so a higher one may be the true one. Only its likeliest places were calculated, so a lower one may have been missed. Only the nearest neighbours are listed, so longer bonds may be left out.", "The remaining notes are on the crystal's structure and ground state.", "The gap in r²SCAN is typically 20 to 30% too narrow, by our tests."], "caution": "Some of these results are doubtful; see the notes after them.", "values": {"host_band_gap_eV": 3.34, "stable_charges": [2, 0, -1, -2], "further_charges_may_be_stable": true, "transition_levels": [{"charges": "+2/0", "above_valence_band_eV": 2.44, "below_conduction_band_eV": 0.9}, {"charges": "0/-1", "above_valence_band_eV": 2.67, "below_conduction_band_eV": 0.67}, {"charges": "-1/-2", "above_valence_band_eV": 2.68, "below_conduction_band_eV": 0.66}]}, "structure": {"cell": {"a": 7.817, "b": 23.376, "c": 10.769}, "sites": [["Cd", "16b", 0.0056, 0.172, 0], ["Be", "8a", 0, 0, 0.0007], ["Be", "8a", 0, 0, 0.4989], ["Be", "16b", 0.0016, 0.1649, 0.4972], ["Se", "16b", 0.0033, 0.2635, 0.1389], ["Se", "16b", 0.0268, 0.4243, 0.6218], ["Se", "16b", 0.0283, 0.082, 0.6102]], "relaxed_in": "r²SCAN", "starting_structure": "a calculated one from the Alexandria database"}, "ground_state": {"method": "r²SCAN", "program": "our DFT code", "energy_above_hull_meV_per_atom": 52, "magnetic_order": "none"}, "notes_on_the_results": {"notes": ["VASP then ran HSE06 on five of the defect's structures and on the perfect cell, with the atoms held. Those are the states that were stable in r²SCAN or might become so, and the hybrid hasn't tested any other charge. The valence-band top is the perfect cell's highest level, moved by r²SCAN's step from its k-point to the true top, and the gap of 3.3 eV is HSE06's by our DFT code.", "As the Fermi level rises through the gap, the defect's charge goes from +2 to 0, then −1, then −2. (+2/0) lies 2.44 eV above the valence-band top and 0.90 eV below the conduction-band bottom. It takes more than one electron at once, but there the charge +1 lies 0.01 eV higher, so near that a negative U isn't shown. (0/−1) lies 2.67 eV above the valence-band top and 0.67 eV below the conduction-band bottom. (−1/−2) lies 2.68 eV above the valence-band top and 0.66 eV below the conduction-band bottom.", "Counting from the valence-band top, the study from r²SCAN's energies, in the same gap, has (+2/+1) at 2.39 eV; (+1/0) at 2.45 eV; (0/−1) at 2.56 eV; (−1/−2) at 2.70 eV.", "At a charge of +2, it has 4 Se at 2.23 to 2.32 Å. At a charge of 0, it has 3 Se at 2.16 to 2.45 Å, 1 Cd at 2.27 Å and 1 Be at 2.56 Å, and one Se atom has moved 0.8 Å off its site. At a charge of −1, with one unpaired electron and 44% of the atoms' spin on one Be and one Cd, it has 2 Se at 2.16 to 2.21 Å, 2 Cd at 2.37 to 2.58 Å and 1 Be at 2.52 Å, and one Se atom has moved 1.0 Å off its site. At a charge of −2, it has 2 Se at 2.23 Å, 1 Be at 2.28 Å and 3 Cd at 2.40 to 2.48 Å, and one Cd atom has moved 1.3 Å towards it.", "At a charge of −1 or −2 the defect has more electrons than its kind usually holds. The extra electrons may be trapped on the host's atoms beside it, and no run shows whether they would be lower if trapped far away.", "The charge −1 is stable by only 0.01 eV, which is within this method's error, so it may not be stable at all. HSE06 often makes so wide a gap too narrow, by a few tenths of an eV or, in the widest, by over 2 eV, so levels may lie further from one edge or both than is given, and one just inside the true gap may be missed."], "on_the_method": {"known_error": "This sort of defect wasn't checked systematically, but donors' levels deeper than 0.1 eV were 0.3 eV from measured ones on average, and anion vacancies' 0.5 eV."}}, "run_times": {"this_property": ["Our DFT code, r²SCAN single point (24 atoms, 25 k-points): 26 s on 4 vCPUs (AMD EPYC).", "Our DFT code, HSE06 single point with band energies (24 atoms, 25 k-points, bands at 2 k-points): 4.1 min on 16 vCPUs (AMD EPYC).", "Our DFT code, r²SCAN single point with band energies (24 atoms, 48 k-points, bands at 4 k-points): 36 s on 4 vCPUs (AMD EPYC).", "Our DFT code, r²SCAN DFPT Γ-point phonons, permittivity and Born charges with their ground state (24 atoms, 32 k-points, further k-points of its own for the field's response): 3.4 min on 16 vCPUs (AMD EPYC).", "pydefect, finite-size charge corrections, 23 runs: 2 to 3 s each on 4 vCPUs, summing to 50 s.", "Its runs, timed or not, include those on the perfect crystal, and the semilocal search for the defect's structures."]}}